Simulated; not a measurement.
{"formula": "SrIrZn2", "space_group": "Cmcm", "property": "plasma frequency and Fermi velocity", "method": {"name": "r²SCAN", "program": "The DFT code and BoltzTraP2 26.3.1", "known_error": "In our tests on 28 metals, its plasma frequencies missed the measured ones by 13% in the median and were mostly too high, most of all in the magnets Fe and FeSn, at 1.7 and 2.6 times the measured."}, "notes": ["BoltzTraP2 interpolated the bands from 505 irreducible k-points. The sums over the Fermi surface are at 300 K, without spin–orbit coupling. The plasma frequency is Drude's, unscreened. All electrons are taken to have one mean free path λ, which isn't calculated. Correlations that make electrons heavier are left out."], "structure": {"cell": {"a": 4.181, "b": 11.062, "c": 7.39}, "sites": [["Sr", "4c", 0, 0.0544, 0.25], ["Ir", "4c", 0, 0.7751, 0.25], ["Zn", "8f", 0, 0.3214, 0.0638]], "relaxed_in": "r²SCAN", "starting_structure": "a calculated one from the Alexandria database"}, "values": {"plasma_frequency_eV": 4.24, "rms_fermi_velocity_1e5_m_per_s": 5.11, "resistivity_times_mean_free_path_1e-16_ohm_m2": 15.9, "lowest_plasma_frequency_eV": 2.78, "highest_plasma_frequency_eV": 5.19, "resistivity_times_mean_free_path_along_best_axis_1e-16_ohm_m2": 11.7, "resistivity_times_mean_free_path_along_worst_axis_1e-16_ohm_m2": 27.4}, "ground_state": {"method": "r²SCAN", "program": "dft", "energy_above_hull_meV_per_atom": 25, "magnetic_order": "none"}, "notes_on_the_results": {"notes": ["The plasma frequency is 5.19 eV along c, 4.38 along a and 2.78 along b, with a root mean square of 4.24. On their own k-mesh, these sums have 0.56 states per eV and atom at the Fermi level.", "The resistivity times λ is 11.7 × 10⁻¹⁶ Ω m² along c, 15.1 along a and 27.4 along b, with a harmonic mean of 15.9."]}, "run_times": {"this_property": ["r²SCAN single point with band energies (8 atoms, 300 k-points, bands at 102 k-points): 24 s on 4 vCPUs (AMD EPYC).", "r²SCAN single point with band energies, 4 runs (8 atoms, 300 k-points): from 11 s (bands at 505 k-points) to 19 s (bands at 320 k-points) on 16 vCPUs, summing to 58 s.", "BoltzTraP2, band interpolation and Boltzmann transport, 3 runs (8 atoms, 6 bands): from 5 s (102 irreducible k-points) to 7 s (228 irreducible k-points) on 4 vCPUs (AMD EPYC), summing to 17 s.", "Together these used 18 vCPU-minutes."]}}